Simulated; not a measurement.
{"formula": "Sr2Au3Zn4Sn", "space_group": "P-4m2", "property": "electric field gradients and quadrupole couplings", "method": {"name": "r²SCAN", "program": "dft", "known_error": "In our tests on 74 crystals, 83 quadrupole couplings of various elements lay typically 10% from the measured ones, and within 25% four times in five, though small ones can be far off."}, "notes": ["Spin–orbit coupling is left out, which can move the gradients at and beside Au and Sn. In our tests it moved some heavy elements' by next to nothing, and Bi's in Bi₂Se₃ by over half."], "caution": "Some of these results are doubtful; see the notes after them.", "structure": {"cell": {"a": 4.422, "c": 11.077}, "sites": [["Sr", "2g", 0, 0.5, 0.2555], ["Au", "1a", 0, 0, 0], ["Au", "2g", 0, 0.5, 0.6268], ["Zn", "1c", 0.5, 0.5, 0.5], ["Zn", "1d", 0, 0, 0.5], ["Zn", "2g", 0, 0.5, 0.858], ["Sn", "1b", 0.5, 0.5, 0]], "relaxed_in": "r²SCAN", "starting_structure": "a calculated one from the Alexandria database"}, "values": {"sites": null}, "ground_state": {"method": "r²SCAN", "program": "dft", "energy_above_hull_meV_per_atom": 34, "magnetic_order": "none"}, "notes_on_the_results": {"notes": ["The gradients are for atoms at rest. Vzz is the tensor's principal value of largest size, in 10²¹ V/m², and η its asymmetry. C_Q is the size of eQVzz/h, for ¹⁹⁷Au, which has spin 3/2 and Q = +547 mb (Stone, IAEA, INDC(NDS)-0833, 2021). A site's number counts its element's sites in the structure's order. None is given as a value, since a gradient at Au didn't settle.", "The gradient at Au1 didn't settle, since its Vzz of about +0.41 changes by 1.03 on a coarser mesh of k-points.", "At Au2, Vzz = −14.4 along c (towards a neighbouring Zn) and η = 0.05, so ¹⁹⁷Au has C_Q = 191 MHz and its NQR line at 95.5 MHz.", "By Löwdin's projections, Au2's d orbitals hold 9.74 electrons, and dxy + dx²−y² − (dxz + dyz)/2 − dz² is 0.00, with z along the axis of Vzz. These counts move charge from anions to cations, so they compare only between sites with like neighbours, and to about 0.03 electron. A positive imbalance makes Vzz more positive, but uneven p orbitals, which aren't counted, often outweigh it.", "Vzz at other sites: Sr +2.24, Zn1 +1.20, Zn2 +1.13, Zn3 −2.85, Sn −17.1.", "At another element's site that isn't called unsure, a coarser mesh of k-points may change the gradient by up to a quarter, or by 0.04 × 10²¹ V/m² where it is small."]}, "run_times": {"this_property": ["r²SCAN single point with electric field gradients (10 atoms, 1,960 k-points, 800 eV cutoff): 1.9 min on 16 vCPUs (AMD EPYC).", "r²SCAN single point with electric field gradients (10 atoms, 800 k-points, 800 eV cutoff): 2.9 min on 4 vCPUs (AMD EPYC).", "r²SCAN single point (10 atoms, 384 k-points): 40 s on 4 vCPUs (AMD EPYC).", "Together these used 44 vCPU-minutes."]}}